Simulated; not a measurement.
{"series": "OH* → H* + O* on CsCl-type RuSi(110)", "what_changes": "the layer that covers the face", "about": "These values are gathered from the members' own records, and the series may have further members that aren't given here. A pair of members is compared in the methods that have both. The methods disagree on it if two put it in opposite orders, each by more than any stated margin, and it's otherwise too close to tell if one is within that margin. Signs are counted likewise. A percentage is null where the mean size is within the margin. Agreement between methods doesn't show that they're right.", "quantities": [{"quantity": "the top above the reactants, in eV", "methods_and_checks": ["Plane-wave PAW DFT. rev-vdW-DF2 made the structures and vibrations, from starts that learned potentials proposed, and r²SCAN+rVV10, optB88-vdW and RPBE are single points on those structures. optB88-vdW is close kin to rev-vdW-DF2, so their agreement shows little. RPBE has no dispersion, so it binds large fragments too weakly, to the slab and to each other. A star marks what is adsorbed. Energies are electronic, with no zero-point energy unless they say so. PET-MAD ran with D3 dispersion. A covered cell keeps its whole layer, and no barrier to getting through that is counted. Against 15 barriers of small molecules on Ru, Rh, Ir and NiAl, derived from measurements (three are those of functionals that match molecular beams, one of them RPBE), the mean absolute error was 0.41 eV (46% of the mean size) in rev-vdW-DF2, 0.50 (55%) in r²SCAN+rVV10, 0.35 (39%) in optB88-vdW and 0.16 (18%) in RPBE. On average rev-vdW-DF2 put the 7 from the gas 0.56 eV (77%) too low, the 5 splittings on the surface 0.29 eV (31%) too low and the 3 recombinations 0.28 eV (22%) too high. In rev-vdW-DF2, 29 differences between them of over 0.2 eV (0.87 on average) were 58% off, and 86% had the right sign. So rev-vdW-DF2 missed our pass mark (0.2 eV and 25%, with differences under 50% off and 85% right in sign). RPBE met it. Trends between faces are barely tested. No measured case had a halogen, a precursor or a large ligand, or was on Mo or a silicide. That check is of clean faces. Among spectators only two values were checked, water's binding among O on Ru and CO's barrier to burning among O on Rh (with 0.44 of a layer, against the measured 0.5), and the mean absolute error was 0.18 eV (20% of the mean size) in rev-vdW-DF2, 0.33 (37%) in r²SCAN+rVV10, 0.18 (21%) in optB88-vdW and 0.27 (30%) in RPBE. These are too few for a pass."], "members": [{"member": "none", "rev-vdW-DF2": 1.17, "r²SCAN+rVV10": 1.14, "optB88-vdW": 1.34, "RPBE": 1.52}, {"member": "O*, 10 in the cell, or 10.3 a nm²", "note": "Its own record lists doubts.", "rev-vdW-DF2": 1.19, "r²SCAN+rVV10": 1.06, "optB88-vdW": 1.17, "RPBE": 1.41}, {"member": "Si*, 12 in the cell, or 12.3 a nm²", "rev-vdW-DF2": 0.68, "r²SCAN+rVV10": 0.8, "optB88-vdW": 0.68, "RPBE": 0.74}, {"member": "O*, 13 in the cell, or 13.4 a nm²", "note": "Its own record lists doubts. ", "r²SCAN+rVV10": 1.86, "optB88-vdW": 2.04, "RPBE": 1.99}]}]}